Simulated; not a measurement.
{"formula": "CsNi(CN)2Cl", "space_group": "I4/mmm", "property": "lattice thermal conductivity", "of": {"temperature_K": 600}, "method": {"name": "the phonons' Boltzmann equation with three-phonon, four-phonon and isotope scattering but none by spins, and wave-like tunnelling between branches, on forces from r²SCAN", "program": "The DFT code, phono3py 4.13 and FourPhonon 1.3, with our own scripts for the force constants", "known_error": "In our tests near 300 K, some in PBEsol, crystals that were too anharmonic for this method or had imaginary modes came out at 0.3 to 4 times the measured value."}, "notes": ["The crystal is taken as perfectly ordered, and any mixing of its elements on one kind of site, as in a solid solution, would usually lower the conductivity, and greatly if their masses differ widely.", "Wavevectors q are in the reciprocal axes of the conventional cell.", "The remaining notes are on the crystal's structure and ground state.", "r²SCAN can choose the wrong magnetic order, or give one to a crystal that really has none."], "caution": "Some of these results are doubtful; see the notes after them.", "values": {"conductivity_W_per_m_K": null}, "structure": {"cell": {"a": 7.095, "c": 11.077}, "sites": [["Cs", "4d", 0, 0.5, 0.25], ["Ni", "2a", 0, 0, 0], ["Ni", "2b", 0, 0, 0.5], ["C", "8h", 0.1825, 0.1825, 0], ["N", "8h", 0.2983, 0.2983, 0], ["Cl", "4e", 0, 0, 0.2771]], "relaxed_in": "r²SCAN", "starting_structure": "a calculated one from the Open Quantum Materials Database"}, "ground_state": {"method": "r²SCAN", "program": "dft", "energy_above_hull_meV_per_atom": 149, "magnetic_order": "antiferromagnetic"}, "notes_on_the_results": {"notes": ["The conductivity isn't settled, since the calculation gives its phonons a mean width of 28.4% of their frequencies, counting none as over 100%, which is too wide for the method, whose limit is 8%. That width may be the method's error, since the crystal has stiff bonds, with phonons up to 2224 cm⁻¹, and where such bonds swing, as in a molecular ion, this method can overstate four-phonon scattering. Without four-phonon scattering, whose calculated rates are unsure once they are so high, the mean width would be 6.3%. The fitted force constants give no imaginary phonon.", "The solution itself came to 0.85 W/(m K), as a mean over directions. That and the figures below may be far off, and count as no values. In our tests, crystals that were too anharmonic mostly came out at 0.4 to 0.9 times their measured conductivities, but CuI at 4 times. The force constants were fitted to the forces in 38 randomly displaced supercells, with Born charges found by perturbation theory with PBEsol+U, on the crystal as relaxed in that, with a U of 6.2 eV on Ni.", "By direction, the solution came to 1.15 W/(m K) in the plane of a and b, and 0.24 along c.", "The forces are those of the antiferromagnetic state that was calculated, at 0 K. Its spins then have less symmetry than the crystal, so the fit averages the force constants over their domains, and misses the harmonic forces by 1.2%. Heat that the spins carry is left out, and so is their scattering of phonons. That scattering would lower the lattice's part, above all where the spins are disordered. In our test at 300 K, MnF₂, MnO and MnTe, and NiO and Fe₂O₃ with a U, came out at 0.7 to 1.4 times their measured conductivities, but Cr₂O₃ at 3.4 times.", "The heat capacity is 1.84 MJ/(m³ K). In displacements as large as classical thermal motion's, the cubic forces are 24% of the harmonic ones. The strongest bonds set that figure, which says little of a loosely held atom. Over all the modes, most of which carry little heat, the phonons' widths are on average 28.4% of their frequencies, and would be 6.3% without four-phonon scattering. Four-phonon collisions make 49% of the scattering of those that carry the heat.", "Half of the heat is carried by phonons below 87 cm⁻¹, and nine tenths below 224, in a spectrum that reaches 2224 and whose widest gap runs from 575 to 2186. Half is carried by free paths of over 0.98 nm, in modes that hold 4.4% of the heat capacity. Half is carried by phonons that are faster than 2.6 km/s, and half by those that live longer than 0.36 ps. These medians follow whichever modes still carry the heat, so more scattering can raise them. Those figures are of the mean over directions. In the worst one, half of the heat is carried by modes that hold 0.14% of the heat capacity, and the carriers' velocities have a median component that way of 1.3 km/s, and their lifetimes a median of 2.8 ps. In the best, those are 2.4%, 2.4 km/s and 0.32 ps.", "By frequency, in steps of 25 cm⁻¹ from zero, the shares of the heat are 15, 17, 10, 17, 7, 5, 4, 7, 9 and 6%, with 4% above 250. By branch, counted from the lowest at each wavevector, the first 6 carry 10, 10, 9, 2, 1 and 1%, and the other 36 together 67%.", "These are the 8 modes with the largest shares of the heat on this mesh of 490 wavevectors, each with its number of equivalent wavevectors, its frequency, speed and lifetime, and their joint share: branch 3 at q = (1/7, 0, 1/5), ×8, 33 cm⁻¹, 3.1 km/s, 2.2 ps, 2.6%; branch 2 at q = (1/7, 0, 1/5), ×8, 24 cm⁻¹, 2.4 km/s, 3.9 ps, 2.5%; branch 3 at q = (1/7, 0, 0), ×4, 33 cm⁻¹, 3.7 km/s, 2.3 ps, 2.3%; branch 3 at q = (0, 0, 1/5), ×2, 18 cm⁻¹, 2.7 km/s, 9.1 ps, 2.1%; branch 1 at q = (1/7, 0, 1/5), ×8, 18 cm⁻¹, 2.0 km/s, 3.9 ps, 1.9%; branch 2 at q = (1/7, 0, 0), ×4, 23 cm⁻¹, 2.6 km/s, 3.7 ps, 1.8%; branch 9 at q = (2/7, 1/7, 4/5), ×16, 70 cm⁻¹, 4.4 km/s, 0.49 ps, 1.6%; branch 9 at q = (1/7, 0, 4/5), ×8, 69 cm⁻¹, 4.4 km/s, 0.67 ps, 1.1%. The modes nearest Γ also stand for the longer waves that the mesh misses, so their shares, and those of the lowest frequencies, depend on the mesh. The four-phonon rates are sampled at random, so the lifetime and share of a mode that is scattered mostly that way can be far off.", "It would be 60% higher without four-phonon scattering, the same with one isotope of each element, and 1% lower by relaxation times, which treat every collision as resisting the flow. Tunnelling between modes gives 62% of it, or 0.52 W/(m K), which is left out of the shares of the heat above. Our own correction for the longest sound waves, which phono3py's mesh samples poorly, gives 3% of the conductivity. In grains of 100 nm, whose walls scatter every phonon, it is 0.84 W/(m K), or 99% as much. That includes 0.52 W/(m K) of tunnelling, which was calculated again with the walls' scattering added to the modes' widths. Of the heat in those grains, tunnelling aside, half is carried below 93 cm⁻¹ and nine tenths below 227, and the lowest three branches carry 27%. With tunnelling, the conductivity within such a grain is 1.14 W/(m K) along a, 1.14 along b and 0.23 along c. Tunnelling isn't calculated again for the mean values without four-phonon scattering and with one isotope of each element, but is held at 0.52 W/(m K).", "By the fitted force constants, the lowest optical mode at Γ is 37 cm⁻¹, moving the atoms mostly along c, with 100% of its kinetic energy on Cs; and the lowest mode of the waves that double the cell, at the zone-boundary point q = (0, 0, 1), is 30 cm⁻¹, moving the atoms mostly perpendicular to c, with 87% of its kinetic energy on Cs and 12% on Cl. Under 40 cm⁻¹ the fit can be off by tens of cm⁻¹, and can hide a weak instability. A mode can be low because its atoms are heavy, so these shares needn't show which atom is held most loosely.", "At 600 K its phonons are strongly damped. Heat then also shifts their frequencies, which is left out, and can change the value by a third or more. The widths and the four-phonon share may be too high, and the conductivity too low, since the crystal has stiff bonds, with phonons up to 2224 cm⁻¹, and where such bonds swing, as in a molecular ion, this method can overstate four-phonon scattering.", "A separate calculation of its harmonic spectrum, by frozen waves, found no imaginary mode at its own wavevectors.", "The remaining notes are on the crystal's structure and ground state.", "Without a U, the gap in r²SCAN of a compound with moments on an open d shell can be several times too narrow."]}, "run_times": {"this_property": ["Drawing of randomly displaced supercells: 2 s on 4 vCPUs (AMD EPYC).", "r²SCAN single point, 5 runs (spin-polarised): from 22 s (112 atoms, 2 k-points) to 96 s (140 atoms, 4 k-points) on 16 vCPUs (Intel Xeon), summing to 4.3 min.", "r²SCAN single point, 34 runs (spin-polarised): from 33 s (112 atoms, 1 k-point) to 3.6 min (140 atoms, 2 k-points) on 4 vCPUs, summing to 52 min.", "r²SCAN single point, 3 runs (2 k-points, spin-polarised): from 4 s (112 atoms) to 4 s (140 atoms) on one H100 GPU, summing to 12 s.", "PBEsol+U single point, 3 runs (28 atoms, spin-polarised): from 34 s (25 k-points) to 54 s (81 k-points) on 4 vCPUs, summing to 2.0 min.", "PBEsol+U search for the lowest filling of the orbitals (28 atoms, 4 k-points, spin-polarised, light settings): 39 s on 4 vCPUs (Intel Xeon Platinum 8488C).", "PBEsol+U relaxation (28 atoms, 25 k-points, spin-polarised, 5 steps): 14 s on 16 vCPUs (AMD EPYC).", "PBEsol+U single point with band energies, 3 runs (28 atoms, 81 k-points, spin-polarised): from 61 s (bands at 22 k-points) to 2.1 min (bands at 34 k-points) on 4 vCPUs (Intel Xeon 6975P-C), summing to 4.7 min.", "PBEsol+U DFPT permittivity and Born charges with their ground state (28 atoms, 24 k-points, further k-points of its own for the field's response, spin-polarised): 7.2 min on 4 vCPUs (Intel Xeon Platinum 8375C).", "phono3py and FourPhonon, phonon Boltzmann transport with three-phonon scattering and randomly sampled four-phonon processes, after a fit of force constants to given forces (14 atoms, 490 three-phonon q-points): 3.2 min on 16 vCPUs (AMD EPYC).", "Together these used 6.5 vCPU-hours and 12 s of an H100."]}}